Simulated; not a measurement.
{"formula": "C14H18ClN3O4", "space_group": "P-1", "property": "refractive index and optical absorption", "method": {"name": "r²SCAN+rVV10 by independent particles, moved to HSE06's gap, without excitons, local fields, phonons or spin–orbit coupling", "program": "dft", "known_error": "In our tests on three crystals of molecules or rare-gas atoms the refractive index was 6 to 9% too high, partly because their relaxed cells are denser than the measured ones."}, "notes": ["Local fields, which are strong in a molecule or a molecular ion, would lower the index most along its bonds, and can halve the birefringence, though they hardly changed a carbonate's.", "The onsets rest on HSE06's gap, which is too narrow in such crystals, and leave out excitons, which lower a real edge and so take back much of that error, or reverse it. In our two tests, that gap lay 0.3 and 0.4 eV above the measured edge of absorption.", "Coordinates of k are in the reciprocal axes of the conventional cell.", "The remaining notes are on the crystal's structure and ground state.", "In a crystal of molecules, the gap in r²SCAN+rVV10 was typically 35 to 45% narrower than by G₀W₀ in our tests."], "values": {"refractive_index_at_long_wavelengths": 1.84, "electronic_permittivity": 3.38, "refractive_index_at_589_nm": 1.95, "refractive_index_at_589_nm_by_polarisation": {"at 30° from a": 1.57, "at 38° from b": 1.91, "at 52° from c": 2.29}, "birefringence_at_long_wavelengths": 0.551, "birefringence_at_589_nm": 0.725, "abbe_number": 8.0, "onset_of_direct_absorption_at_1_per_μm_eV": 3.11, "onset_above_band_gap_eV": 0.0, "onset_of_direct_absorption_at_10_per_μm_eV": 3.11, "direct_absorption_at_589_nm_per_μm": 0, "efficiency_of_an_ideal_solar_cell_0.5_μm_thick_by_direct_absorption_percent": 3.3}, "structure": {"cell": {"a": 7.398, "b": 7.997, "c": 12.381, "alpha": 98.04, "beta": 93.79, "gamma": 92}, "sites": [["C", "2i", 0.0039, 0.2911, 0.1768], ["C", "2i", 0.0237, 0.0246, 0.2459], ["C", "2i", 0.0499, 0.1236, 0.1634], ["C", "2i", 0.0477, 0.9041, 0.6591], ["C", "2i", 0.0729, 0.6375, 0.7283], ["C", "2i", 0.0987, 0.7356, 0.6436], ["C", "2i", 0.1764, 0.6768, 0.5387], ["C", "2i", 0.3215, 0.1852, 0.5099], ["C", "2i", 0.35, 0.2954, 0.4244], ["C", "2i", 0.429, 0.8574, 0.8791], ["C", "2i", 0.428, 0.2344, 0.3214], ["C", "2i", 0.4531, 0.9773, 0.8097], ["C", "2i", 0.4751, 0.0691, 0.2905], ["C", "2i", 0.4798, 0.6944, 0.8462], ["H", "2i", 0.0273, 0.369, 0.1138], ["H", "2i", 0.0604, 0.8939, 0.2365], ["H", "2i", 0.0659, 0.9775, 0.5933], ["H", "2i", 0.0696, 0.7066, 0.075], ["H", "2i", 0.1089, 0.0711, 0.0888], ["H", "2i", 0.1409, 0.4338, 0.7896], ["H", "2i", 0.1826, 0.1953, 0.5349], ["H", "2i", 0.2217, 0.5989, 0.0306], ["H", "2i", 0.2174, 0.4461, 0.5895], ["H", "2i", 0.2882, 0.6896, 0.3314], ["H", "2i", 0.3005, 0.6915, 0.2037], ["H", "2i", 0.3402, 0.0522, 0.4829], ["H", "2i", 0.3703, 0.886, 0.9569], ["H", "2i", 0.4159, 0.1067, 0.833], ["H", "2i", 0.4129, 0.2283, 0.5826], ["H", "2i", 0.4141, 0.4739, 0.2698], ["H", "2i", 0.4529, 0.9747, 0.3431], ["H", "2i", 0.4659, 0.5927, 0.8947], ["O", "2i", 0.1211, 0.4748, 0.7171], ["O", "2i", 0.1907, 0.7669, 0.4663], ["O", "2i", 0.2019, 0.7061, 0.0761], ["O", "2i", 0.3687, 0.6724, 0.2718], ["N", "2i", 0.2334, 0.5141, 0.5265], ["N", "2i", 0.3076, 0.4519, 0.4345], ["N", "2i", 0.4529, 0.3471, 0.2508], ["Cl", "2i", 0.2232, 0.3511, 0.9287]], "relaxed_in": "r²SCAN+rVV10", "starting_structure": "a measured one from the Crystallography Open Database"}, "ground_state": {"method": "r²SCAN+rVV10", "program": "dft", "energy_above_hull_meV_per_atom": 188, "magnetic_order": "none"}, "notes_on_the_results": {"notes": ["Every transition is moved up by 0.72 eV, which makes the least direct gap 3.11 eV, as in HSE06. That is also its band gap.", "The transition across r²SCAN+rVV10's least direct gap, at the zone-boundary point k = (0, 0, 0.5), is weak: its Kane energy 2|p|²/m is 0.81 eV, as a mean over polarisations. The first transition at that point whose mean Kane energy is 1 eV or more lies 0.68 eV higher. But absorption is strong just above that gap, so the transition across the least direct gap doesn't describe the edge.", "Some polarisation reaches 1 per μm at 3.11 eV, and at 3.49 eV all of them do, a spread of 0.38 eV. The first polarisation lies at 47° from c and the last at 24° from b, 89° apart.", "Up to 10 eV, the mean ε₂, smoothed by 0.1 eV, has 8 peaks, of which the lowest in energy and the most prominent are 2.4 at 3.3 eV, 4.2 at 3.7 eV, 2.8 at 5.7 eV and 3.1 at 6.6 eV.", "Sunlight (AM1.5G) offers 1.3 mA/cm² above the band gap of 3.11 eV, of which a film 500 nm thick on a mirror, with no reflection at its front, absorbs 1.3. With only the radiative loss of a perfect absorber with that gap, a film's efficiency would be 3.3%.", "The remaining notes are on the crystal's structure and ground state.", "Its volume ends 6% smaller than in the measured structure from which it began. The calculation leaves out thermal and zero-point expansion."]}, "run_times": {"this_property": ["HSE06 single point with band energies (80 atoms, 12 k-points, bands at 6 k-points): 69 s on 32 vCPUs (Intel Xeon).", "r²SCAN+rVV10 single point with independent-particle optics (80 atoms, 24 k-points, 302 bands, k·p interpolation between the k-points): 42 s on 16 vCPUs (AMD EPYC).", "r²SCAN+rVV10 single point with independent-particle optics (80 atoms, 24 k-points, 1 k-point for the optics, 101 empty bands): 35 s on 16 vCPUs (AMD EPYC).", "Together these used 57 vCPU-minutes."]}}